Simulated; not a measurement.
{"formula": "C15H16INO3", "space_group": "P2_1", "property": "spin–orbit splittings at the band edges", "method": {"name": "r²SCAN with spin–orbit coupling", "program": "dft", "known_error": "In our tests on 11 semiconductors with no atom heavier than tellurium, r²SCAN's split-off energies were typically 5% under the measured ones (in Carrier and Wei, arXiv:cond-mat/0403409), while its gaps are usually too narrow, and its spin splittings have had only one test against measurement (Sakano et al., arXiv:1205.3005)."}, "notes": ["The bands, and so the gap, were made self-consistent with spin–orbit coupling, with no atom moved.", "Coordinates of k are in the reciprocal axes of the conventional cell.", "The remaining notes are on the crystal's structure and ground state.", "In a crystal of molecules, the gap in r²SCAN+rVV10 was typically 35 to 45% narrower than by G₀W₀ in our tests.", "With spin–orbit coupling a gap in r²SCAN+rVV10 is usually too narrow, so it needn't be nearer the real one than the gap without."], "caution": "Some of these results are doubtful; see the notes after them.", "structure": {"cell": {"a": 7.945, "b": 7.37, "c": 12.353, "beta": 99.56}, "sites": [["C", "2a", 0.0007, 0, 0.197], ["C", "2a", 0.1399, 0.383, 0.8669], ["C", "2a", 0.0949, 0.3694, 0.4498], ["C", "2a", 0.1549, 0.3775, 0.562], ["C", "2a", 0.1438, 0.5019, 0.3809], ["C", "2a", 0.1018, 0.0944, 0.1206], ["C", "2a", 0.2661, 0.515, 0.6052], ["C", "2a", 0.2523, 0.6411, 0.4243], ["C", "2a", 0.3149, 0.6478, 0.5367], ["C", "2a", 0.2521, 0.0145, 0.0812], ["C", "2a", 0.3283, 0.9818, 0.584], ["C", "2a", 0.278, 0.179, 0.1566], ["C", "2a", 0.4032, 0.8834, 0.7603], ["C", "2a", 0.3651, 0.1662, 0.2715], ["C", "2a", 0.4282, 0.8057, 0.5795], ["H", "2a", 0.0544, 0.6036, 0.7559], ["H", "2a", 0.0842, 0.2793, 0.9133], ["H", "2a", 0.0109, 0.2599, 0.4165], ["H", "2a", 0.0214, 0.1754, 0.0588], ["H", "2a", 0.116, 0.2758, 0.6162], ["H", "2a", 0.0844, 0.9181, 0.2565], ["H", "2a", 0.0968, 0.4976, 0.2932], ["H", "2a", 0.2294, 0.4637, 0.9243], ["H", "2a", 0.2126, 0.3122, 0.8122], ["H", "2a", 0.2106, 0.9873, 0.5253], ["H", "2a", 0.3151, 0.5167, 0.6925], ["H", "2a", 0.2892, 0.7457, 0.3709], ["H", "2a", 0.2732, 0.0375, -0.0021], ["H", "2a", 0.3067, 0.3007, 0.1143], ["H", "2a", 0.4066, 0.1007, 0.5758], ["H", "2a", 0.4704, 0.3243, 0.4692], ["O", "2a", 0.2866, 0.9827, 0.6938], ["O", "2a", 0.3282, 0.0616, 0.3402], ["O", "2a", 0.4117, 0.8786, 0.8585], ["N", "2a", 0.5027, 0.7899, 0.6955], ["I", "2a", 0.3528, 0.7546, 0.1288]], "relaxed_in": "r²SCAN+rVV10", "starting_structure": "a measured one from the Crystallography Open Database"}, "values": {"r²SCAN_gap_without_the_coupling_eV": 4.09, "r²SCAN_gap_with_the_coupling_eV": 3.89, "valence_top_at": "near k = (0.17, 0, −0.25)", "conduction_bottom_at": "near k = (0.42, 0, 0.08)", "valence_spin_splitting_meV": 15, "valence_spin_splitting_coefficient_α_eV_Å": 0.08, "conduction_spin_splitting_meV": 2, "conduction_spin_splitting_coefficient_α_eV_Å": "under 0.05"}, "ground_state": {"method": "r²SCAN+rVV10", "program": "dft", "energy_above_hull_meV_per_atom": 228, "magnetic_order": "none"}, "notes_on_the_results": {"notes": ["Without the coupling, the valence edge at Γ has three levels within 135 meV. With it, the second pair of levels there lies 69 meV lower than the first, and the third 443 meV lower. The closest fit to one threefold level has a split-off energy of 397 meV. That doesn't count as a value, since without the coupling another level lies only 15 meV beyond them, and may be among those pairs.", "Without the coupling, the conduction edge isn't a threefold level that lies clear of the other bands, so it gets no split-off energy.", "Spins at the valence edge: the band's two branches lie 15 meV apart. The edge lies 0.170 Å⁻¹ from Γ, where time reversal makes them meet, and 4.4 meV higher than the band there. Near Γ they part by 2αk, with a linear coefficient α of 0.08 eV Å along [0 1 0], 0.06 roughly along [2 0 −3], and next to nothing at right angles to both. The spins point towards the point or away from it, in a radial pattern. Their component along any one axis makes up at most 88% of their squared length, with each direction of k weighted by its splitting squared. But the spin–orbit field that splits the branches keeps less to one axis than the spins do, since they follow it more fully along some axes than along others. The field's share, which is the largest α² over the sum of α² along α's three principal axes, is 65%, and counts as the overall share. Rashba's pattern makes up 6% of the spins' squared length, with the same weights.", "Spins at the conduction edge: the band's two branches lie 2.3 meV apart. The edge lies 0.073 Å⁻¹ from the zone-boundary point k = (0.5, 0, 0), where time reversal makes them meet, and under 1 meV lower than the band there. Near that point they have no splitting that is linear in k, or one with a coefficient under 0.05 eV Å. The fit gives about 0.016, which is too small to be resolved here.", "The remaining notes are on the crystal's structure and ground state.", "The crystal's relaxation moved far from the starting structure.", "Its volume ends 7% smaller than in the measured structure from which it began. The calculation leaves out thermal and zero-point expansion."]}, "run_times": {"this_property": ["r²SCAN single point, 2 runs (72 atoms): 11 s (18 k-points) and 22 s (60 k-points) on 16 vCPUs (AMD EPYC).", "r²SCAN single point with band energies, 3 runs (72 atoms, 18 k-points): from 16 s (bands at 10 k-points) to 37 s (bands at 67 k-points) on 16 vCPUs (AMD EPYC), summing to 88 s.", "r²SCAN+SOC single point with band energies (72 atoms, 18 k-points, with a search for the band edges over many further k-points): 3.6 min on 16 vCPUs (AMD EPYC).", "Together these used 90 vCPU-minutes."]}}